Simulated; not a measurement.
{"formula": "In2SeS2", "space_group": "P-3m1", "property": "spin–orbit splittings at the band edges", "method": {"name": "r²SCAN with spin–orbit coupling", "program": "dft", "known_error": "In our tests on 11 semiconductors with no atom heavier than tellurium, r²SCAN's split-off energies were typically 5% under the measured ones (in Carrier and Wei, arXiv:cond-mat/0403409), while its gaps are usually too narrow, and its spin splittings have had only one test against measurement (Sakano et al., arXiv:1205.3005)."}, "notes": ["The bands, and so the gap, were made self-consistent with spin–orbit coupling, with no atom moved.", "The crystal has an inversion, which with time reversal keeps every level twofold, so no band's spins are split.", "Coordinates of k are in the reciprocal axes of the conventional cell."], "caution": "The crystal's structure or ground state is in some doubt; see the notes after the results.", "structure": {"cell": {"a": 3.854, "c": 9.186}, "sites": [["In", "2d", "1/3", "2/3", 0.2049], ["Se", "1a", 0, 0, 0], ["S", "2d", "1/3", "2/3", 0.6649]], "relaxed_in": "r²SCAN+rVV10", "starting_structure": "a calculated one from the Alexandria database"}, "values": {"r²SCAN_gap_without_the_coupling_eV": 0.67, "r²SCAN_gap_with_the_coupling_eV": 0.66, "valence_top_at": "near k = (0.11, 0.1, 0)", "conduction_bottom_at": "M", "valence_spin_splitting_meV": 0, "valence_spin_splitting_coefficient_α_eV_Å": 0, "conduction_spin_splitting_meV": 0, "conduction_spin_splitting_coefficient_α_eV_Å": 0}, "ground_state": {"method": "r²SCAN+rVV10", "program": "dft", "energy_above_hull_meV_per_atom": 35, "magnetic_order": "none"}, "notes_on_the_results": {"notes": ["Without the coupling, neither edge is a threefold level that lies clear of the other bands, so no split-off energy is given.", "The remaining notes are on the crystal's structure and ground state.", "The crystal's relaxation moved far from the starting structure.", "The crystal's relaxation began in space group C2/m with 10 atoms in the primitive cell, and ended within 0.03 Å of the higher symmetry of space group P-3m1.", "At its size, the gap in r²SCAN+rVV10 is typically 20 to 40% too narrow, by our tests, and can be under half the real one."]}, "run_times": {"this_property": ["r²SCAN single point, 2 runs (5 atoms): 6 s (72 k-points) and 8 s (400 k-points) on 4 vCPUs (AMD EPYC).", "r²SCAN single point with band energies, 4 runs (5 atoms, 243 k-points): from 6 s (bands at 26 k-points) to 8 s (bands at 140 k-points) on 4 vCPUs (AMD EPYC), summing to 27 s.", "r²SCAN+SOC single point with band energies (5 atoms, 144 k-points, with a search for the band edges over many further k-points): 5 s on 16 vCPUs (AMD EPYC).", "Together these used 4.1 vCPU-minutes."]}}